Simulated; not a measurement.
{"material": "amorphous Si₄₀Ge₂₈W₂₄Ti₈ oxide", "nominal_atomic_percent": {"Ge": 8.64, "O": 69.14, "Si": 12.35, "Ti": 2.47, "W": 7.41}, "how_its_cells_were_made": "The learned potential PET-MAD-S 1.6 cooled 6 melts of about 101 atoms (starting temperature 3700 to 4200 K) at 81 to 92 K/ps, with its pressure corrected to DFT's, to 45% of their starting temperature, and then to 300 K in a few ps. VASP, in r²SCAN+rVV10 without spin, then relaxed each glass's atoms and volume at 0 K. Springs kept the hot anions from pairing. So fast a quench leaves more disorder than a real glass has, and the composition may really crystallise or unmix.", "cell": "Number 2 of 6. One cell's values scatter about the glass's.", "atoms_in_the_cell": {"Ge": 8, "O": 70, "Si": 13, "Ti": 2, "W": 8}, "structure": {"method": "A learned potential's quench, last relaxed in r²SCAN+rVV10 by our DFT code.", "cubic_cell_side_angstrom": 12.07, "positions_angstrom": {"Ge": [[0.38, 0.84, 3.13], [0.06, 8.38, 6.51], [8.67, 5.31, 9.56], [5.41, 4.37, 4.18], [6.79, 7.72, 9.08], [5.49, 6.98, 4.18], [7.42, 11.64, 11.0], [10.87, 6.3, 7.21]], "O": [[2.72, 2.58, 2.23], [1.07, 4.57, 1.55], [7.9, 1.44, 7.79], [8.78, 11.03, 10.12], [7.74, 8.07, 7.48], [8.31, 9.92, 2.72], [4.93, 1.09, 3.05], [0.09, 2.24, 2.13], [2.35, 2.31, 9.34], [3.3, 9.58, 10.76], [7.44, 10.93, 7.17], [0.67, 11.55, 2.04], [8.48, 3.62, 9.27], [11.35, 8.99, 2.03], [10.03, 5.97, 8.68], [6.01, 10.67, 10.52], [7.12, 1.24, 10.83], [3.91, 0.88, 5.54], [7.64, 11.09, 0.56], [0.29, 10.01, 7.04], [11.42, 1.1, 6.2], [5.84, 5.62, 5.36], [5.55, 7.63, 10.6], [9.15, 5.47, 11.22], [3.76, 7.73, 3.88], [11.27, 5.9, 3.08], [2.47, 11.32, 7.65], [5.09, 5.63, 2.98], [6.73, 7.84, 3.27], [8.88, 0.56, 5.53], [7.14, 6.01, 9.13], [2.19, 12.0, 11.03], [9.32, 7.69, 3.72], [10.88, 10.27, 11.46], [7.83, 9.36, 5.17], [5.59, 8.17, 5.62], [4.56, 1.08, 10.54], [6.33, 2.52, 1.03], [0.45, 6.96, 7.51], [1.46, 2.46, 11.99], [4.01, 3.4, 4.55], [9.72, 7.99, 11.82], [10.38, 2.22, 8.26], [6.68, 3.19, 3.81], [8.71, 3.69, 6.64], [10.48, 7.8, 6.28], [10.45, 8.89, 9.08], [10.08, 11.41, 1.53], [11.43, 6.21, 0.46], [5.09, 10.54, 6.49], [5.18, 9.24, 0.76], [3.93, 3.01, 11.75], [9.05, 5.12, 4.26], [5.64, 8.83, 8.33], [1.12, 10.07, 9.56], [7.93, 0.54, 2.67], [10.14, 2.79, 4.66], [1.72, 1.07, 4.19], [10.91, 0.41, 3.8], [9.11, 6.11, 1.66], [9.86, 11.76, 7.75], [7.9, 8.58, 10.16], [0.21, 0.22, 8.52], [10.91, 4.94, 6.12], [6.16, 3.8, 10.49], [1.02, 8.29, 5.0], [2.02, 5.69, 4.63], [1.16, 9.87, 0.17], [2.8, 10.45, 4.86], [1.35, 7.03, 2.23]], "Si": [[0.99, 10.9, 8.19], [1.9, 10.4, 10.93], [8.04, 8.68, 3.71], [8.5, 11.29, 1.93], [9.68, 4.14, 5.4], [9.82, 6.45, 0.24], [9.66, 6.2, 3.2], [0.21, 5.89, 1.8], [8.45, 0.08, 7.05], [10.29, 1.22, 5.04], [8.85, 2.76, 7.98], [1.37, 2.99, 1.46], [11.02, 0.83, 7.74]], "Ti": [[6.54, 1.76, 2.71], [3.41, 1.88, 3.8]], "W": [[3.54, 11.33, 6.12], [5.06, 9.25, 11.15], [9.57, 9.32, 10.46], [11.62, 10.39, 1.11], [2.79, 1.72, 10.86], [6.64, 9.25, 6.63], [2.05, 7.22, 3.93], [5.69, 2.44, 11.38]]}}, "density": {"method": "The volume that VASP's r²SCAN+rVV10 gave after the learned potential's quench.", "known_error": "It was 4% from the measured density (root mean square) in 45 oxide glasses and dense films.", "g_per_cm3": 3.43}, "thermal_conductivity": {"method": "Calculated by the harmonic theory of Allen and Feldman, in r²SCAN+rVV10 without spin, by our plane-wave PAW DFT code. That relaxed the cell's atoms again at its volume, to 0.003 eV/Å, and found its force constants by perturbation theory, at 500 eV and Γ. They were interpolated to 4×4×4 wavevectors, with the long-ranged forces of the Born charges. A mode's diffusivity sums its couplings to the others by the heat flux, and we gave that sum's delta function a Gaussian's standard deviation of 1.3 meV, which is four spacings of the lower half of the modes. The modes have Bose–Einstein statistics, and the structure is frozen at every temperature. Anharmonicity, the long free paths of sound waves, any electrons' heat and a film's interfaces are left out.", "known_error": "It usually reads low, and it failed its check on films. For about 55 bulk oxide glasses at room temperature, it gave a median 0.8 of the measured value, and 0.65 to 1.1 for eight in ten. About a quarter of those were measured as diffusivities, which we multiplied by our own heat capacities. For 19 oxide and nitride films the median was 0.8 too, but that range was 0.5 to 1.6, and it predicted the changes between one laboratory's films no better than assuming none. In–Zn and In–Ga–Zn oxides read 0.45 to 0.75, and no oxide of Hf or Zr could be checked. Other temperatures are nearly unchecked, and the cold values can be much lower still, as Si₃N₄'s was at 100 K.", "at_300_k_w_per_m_k": 0.473, "along_x_y_and_z_at_300_k_w_per_m_k": [0.462, 0.527, 0.431], "by_temperature_w_per_m_k": {"100 K": 0.296, "150 K": 0.369, "200 K": 0.416, "250 K": 0.448, "300 K": 0.473, "400 K": 0.508, "500 K": 0.531, "600 K": 0.546}}, "dielectric_response": {"method": "Perturbation theory in r²SCAN+rVV10 by our DFT code, on a shifted 2×2×2 mesh, with the ions' part from the harmonic modes at Γ. One soft mode can dominate that part in a cell.", "known_error": "These weren't themselves checked against measurements. In 356 oxide cells both constants were a median 2% above those of a method in VASP, whose static constant erred by about 25% against measured oxides. That one was 1.6 to 1.8 times too high for five of nine films with much La or Zr, and only 0.4 to 0.6 of the four highest measured constants, those of Nb₂O₅, SrTa₂O₆, LaLuO₃ and a bismuth borate.", "electronic_dielectric_constant": 2.52, "static_dielectric_constant": 5.18, "mean_born_charges_e": {"Ge": 3.4, "O": -1.67, "Si": 3.49, "Ti": 4.05, "W": 4.51}}, "run_times": ["r²SCAN+rVV10 relaxation, perturbation theory with a field and Allen–Feldman sums in our DFT code (101 atoms): 1,675 s on 16 vCPUs (AMD EPYC)."]}